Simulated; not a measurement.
{"formula": "Sc5SbS4", "space_group": "Immm", "property": "surface energy and work function", "of": {"face": "(0 1 0)", "termination": "Sc5SbS4, with Sc5SbS4 at 2.70 Å beneath it as cut"}, "method": {"name": "r²SCAN on a slab", "program": "dft", "known_error": "In our r²SCAN tests, work functions were 0.2 eV too low on average and up to 0.7 (37 faces of 16 crystals), and five elements' mean surface energies within 21% of measurement; compounds' are untested."}, "notes": ["The surface stress is rough: in our test on one face of a metal, it went from 0.8 to 1.9 N/m with the mesh and the thickness.", "The cut breaks 11.2 Sc–S (2.70 to 2.71 Å), 11.2 Sc–Sc (3.68 Å) and 2.8 Sc–Sb (2.70 Å) bonds per nm², for the two new faces together.", "The slab is bare and stoichiometric. A learned potential (PET-OMat) chose its cut and starting positions, from which r²SCAN relaxed it, with its middle held. A reconstruction may have been missed, and no other thickness was tried.", "The values leave out spin–orbit coupling."], "structure": {"cell": {"a": 3.765, "b": 5.403, "c": 18.924}, "sites": [["Sc", "2a", 0, 0, 0], ["Sc", "4i", 0, 0, 0.1996], ["Sc", "4i", 0, 0, 0.3869], ["Sb", "2d", 0.5, 0, 0.5], ["S", "4j", 0.5, 0, 0.1017], ["S", "4j", 0.5, 0, 0.2947]], "relaxed_in": "r²SCAN", "starting_structure": "a calculated one from the Alexandria database", "slab": {"atoms": 40, "thickness_A": 10.8, "surface_cell": {"a": 3.77, "b": 18.92, "gamma": 90.0}}}, "values": {"surface_energy_J_per_m2": 0.52, "work_function_eV": 2.91, "tensile_surface_stress_averaged_over_directions_N_per_m": 1.8, "outer_atoms_move_out_from_slab_middle_A": {"Sc": {"least": -0.24, "greatest": -0.02}, "S": {"least": 0.01, "greatest": 0.12}, "Sb": 0.38}}, "ground_state": {"method": "r²SCAN", "program": "dft", "energy_above_hull_meV_per_atom": 81, "magnetic_order": "none"}, "run_times": {"this_property": ["The learned potential PET-OMat, first guess at the structure, which DFT may not use (10 atoms): 7 s on 4 vCPUs (Intel Xeon).", "The learned potential PET-OMat, screening and relaxations of candidate slabs, 3 runs (at most 112 atoms): from 35 s (1 face) to 4.2 min (14 faces) on 16 vCPUs, summing to 5.6 min.", "r²SCAN relaxation in a fixed cell (40 atoms, 20 k-points, cell with vacuum, 4 steps): 3.1 min on 4 vCPUs (Intel Xeon Platinum 8488C).", "r²SCAN relaxation in a fixed cell, 2 runs (cell with vacuum, 5 steps): 32 s (40 atoms, 35 k-points) and 85 s (60 atoms, 20 k-points) on 16 vCPUs (AMD EPYC).", "r²SCAN single point, 4 runs: from 51 s (10 atoms, 1,080 k-points) to 4.3 min (40 atoms, 45 k-points, cell with vacuum) on 4 vCPUs, summing to 12 min.", "r²SCAN single point, 2 runs (cell with vacuum): 46 s (40 atoms, 80 k-points) and 99 s (60 atoms, 48 k-points) on 16 vCPUs (AMD EPYC).", "Together these used 3.7 vCPU-hours.", "These runs were for 3 cuts of its faces together."]}}